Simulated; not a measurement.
{"formula": "RbNa2Si17", "space_group": "Fd-3m", "property": "orbital make-up of the electronic states", "method": {"name": "r²SCAN, with Löwdin's projections of the states", "program": "our DFT code", "known_error": "In our tests on 61 crystals, our DFT code and VASP agreed within 0.05 eV on a centre and 1 point on a share nine times in ten, but another choice of orbitals often changes a share by 10 to 60% of itself, and typically moves a centre by 0.1 eV, or by 0.3 for an early metal's d and 0.7 for a metal's p."}, "notes": ["Our DFT code projects the states on free atoms' orbitals, made orthogonal by Löwdin's method, and our own script averages over energy, so counts and shares are approximate.", "A shell's centre is the mean energy of the middle 80% of its filled states, over all its element's atoms, and its marks are the means around their 10% and 90% points. Its count includes its share of the bonds, so a formally empty shell has one too.", "Energies are from the Fermi level, and states are counted down to −17 eV. A shell may have gaps between its marks, so its centre is a mean and needn't be a level. Weight in a distant band can pull a mark far out, and the centre too.", "Densities of states are of both spins, and are converged to about 5%, except beside narrow peaks and in dips. Those at the Fermi level are averaged over about 0.1 eV, so beside a steep edge they take in its tail.", "The empty d shell of Rb isn't projected on, though those of Ca, Sr and Ba are. So the other atoms' figures take in part of that weight, and can read up to about a fifth higher than they would beside one of those three.", "The rest of the states lies in shells that aren't named, such as most elements' outer s, or in no orbital, as between the atoms. Most metals' empty p shells aren't projected on, so their neighbours' counts and shares take in part of that weight.", "These states are calculated without spin–orbit coupling, which would split Rb 4p."], "values": {"filled_shells": {"Rb 4p": {"electrons_per_atom": 6.0, "centre_eV": -13.01, "lower_mark_eV": -13.1, "upper_mark_eV": -12.6}, "Si 3p": {"electrons_per_atom": 2.9, "centre_eV": -4.52, "lower_mark_eV": -9.4, "upper_mark_eV": -2.1}}, "states_at_the_fermi_level_per_eV_per_atom": 0.26, "mean_states_per_eV_per_atom_in_ranges_from_the_fermi_level": {"−1.5 to 0 eV": 0.099, "−0.3 to 0 eV": 0.22, "0 to 0.3 eV": 0.24, "0 to 1.5 eV": 0.36}, "shares_at_the_fermi_level_percent": {"Si 3p": 63, "the rest": 37}, "states_at_the_fermi_level_per_eV_per_atom_of_its_element": {"Si 3p": 0.19}}, "structure": {"origin_choice": 2, "cell": {"a": 14.747}, "sites": [["Rb", "8a", 0.125, 0.125, 0.125], ["Na", "16d", 0.5, 0.5, 0.5], ["Si", "8b", 0.375, 0.375, 0.375], ["Si", "32e", 0.2826, 0.2826, 0.2826], ["Si", "96g", 0.0676, 0.0676, 0.8704]], "relaxed_in": "r²SCAN", "starting_structure": "a measured one from the Crystallography Open Database"}, "ground_state": {"method": "r²SCAN", "program": "our DFT code", "energy_above_hull_meV_per_atom": 0, "magnetic_order": "none"}, "notes_on_the_results": {"notes": ["Within 1.5 eV of the Fermi level the density of states, per eV and atom and averaged over about 0.1 eV, is highest (0.61) at the upper end of that range. Unaveraged, it is under 0.002, as in a gap or a very light band, from about −1.87 to −0.87 eV.", "The remaining notes are on the crystal's structure and ground state.", "The ground state's Fermi level lies about 0.9 eV above a gap of about 1.0 eV, with 6 electrons between them for every 40 atoms."]}, "run_times": {"this_property": ["Our DFT code, r²SCAN single point with density of states (40 atoms, 4×4×4 k-mesh, 8×8×8 k-mesh for the density of states): 30 s on 16 vCPUs (AMD EPYC)."]}}